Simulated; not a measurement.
{"formula": "NbZn16", "space_group": "Cmcm", "property": "relaxed structure and formation energy", "method": {"name": "r²SCAN", "program": "dft", "known_error": "On alloys and other crystals with few anions or none in our tests, it missed measured formation enthalpies by 0.05 eV per atom and volumes by 1.5% on average. Its competing phases and elements may have used one too. Put on one zero, their energies agreed within 0.13 meV per atom in nine of ten, but about one magnetic run in fifty ended in another state."}, "notes": ["A learned potential took the relaxation's first steps, and DFT finished it. No distortion of lower symmetry was looked for, except any that an order of spins or orbitals brings, so the crystal may be unstable against one.", "The hull is built from a list of measured and predicted phases of these elements, in the same method. Most of those were relaxed by a learned potential and then loosely by DFT, which in a few left the potential's cell as it was.", "In our tests the cohesive energies of 22 transition metals missed by 0.4 eV per atom on average, and a compound carries its elements' errors in proportion.", "The states at the Fermi level are averaged over about 0.1 eV.", "A label such as Zn1 counts that element's sites, in the structure's order.", "The formation energy is relative to bcc Nb and hcp Zn.", "Our list of phases has no other structure of this formula, so none was compared."], "structure": {"cell": {"a": 7.622, "b": 11.278, "c": 11.468}, "sites": [["Nb", "4c", 0, 0.0472, 0.25], ["Zn", "4a", 0, 0, 0], ["Zn", "4c", 0, 0.2907, 0.25], ["Zn", "8f", 0, 0.1769, 0.64], ["Zn", "8f", 0, 0.3808, 0.533], ["Zn", "8g", 0.1628, 0.6423, 0.25], ["Zn", "16h", 0.1681, 0.1869, 0.0692], ["Zn", "16h", 0.2041, 0.4464, 0.1331]], "relaxed_in": "r²SCAN", "before_relaxation": {"source": "a calculated one from the Materials Project", "space_group": "Cmcm", "cell": {"a": 7.619, "b": 11.29, "c": 11.51}, "sites": [["Nb", "4c", 0, 0.0477, 0.25], ["Zn", "4a", 0, 0, 0], ["Zn", "4c", 0, 0.291, 0.25], ["Zn", "8f", 0, 0.1755, 0.6399], ["Zn", "8f", 0, 0.38, 0.5326], ["Zn", "8g", 0.1633, 0.6453, 0.25], ["Zn", "16h", 0.1684, 0.1867, 0.0688], ["Zn", "16h", 0.2018, 0.4481, 0.1341]]}}, "values": {"formation_energy_eV_per_atom": -0.055, "energy_above_hull_meV_per_atom": 0, "cohesive_energy_eV_per_atom": 1.82, "band_gap_eV": 0.0, "states_at_fermi_level_per_eV_per_atom": 0.21, "unenhanced_sommerfeld_coefficient_mJ_per_K2_per_mol_of_atoms": 0.51, "density_g_per_cm3": 7.68, "volume_Å3_per_atom": 14.5, "magnetic_order": "none", "dimensions_of_bonding": 3, "is_polar": false, "nearest_neighbours_Å": {"Zn–Zn": 2.47, "Nb–Zn": 2.75}, "neighbours": {"Nb": "15 Zn at 2.75 to 2.92 Å", "Zn1": "10 Zn (2 at 2.56, 4 at 2.59 and 4 at 2.79 Å) and 2 Nb at 2.92 Å [icosahedron]", "Zn2": "10 Zn (8 at 2.70 and 2 at 3.07 Å) and 1 Nb at 2.75 Å", "Zn3": "11 Zn (9 at 2.52 to 2.72 and 2 at 3.07 Å) and 1 Nb at 2.82 Å", "Zn4": "12 Zn at 2.57 to 2.79 Å", "Zn5": "10 Zn at 2.48 to 3.07 Å and 1 Nb at 2.78 Å", "Zn6": "12 Zn at 2.47 to 3.07 Å and 1 Nb at 2.90 Å", "Zn7": "11 Zn at 2.57 to 3.11 Å and 1 Nb at 2.86 Å"}, "lowest_mixture_of_other_formulas": [{"formula": "Zn", "share_of_atoms": 0.765}, {"formula": "NbZn3", "space_group": "Pm-3m", "share_of_atoms": 0.235, "formation_energy_eV_per_atom": -0.203, "structure_is_from": "the Materials Project"}], "energy_above_that_mixture_meV_per_atom": -7}, "notes_on_the_results": {"notes": ["The relaxed crystal is itself among the listed phases, one from the Materials Project, and the Materials Project or the COD lists a sample in its space group.", "No lower state came from starting with parallel or opposed spins."]}, "run_times": {"relaxation_and_ground_state": ["The learned potential PET-MAD, first guess at the structure, which DFT may not use (34 atoms): 19 s on 4 vCPUs (Intel Xeon).", "r²SCAN single point (34 atoms, 18 k-points, spin-polarised): 65 s on 4 vCPUs (AMD EPYC).", "r²SCAN single point, 13 runs: from 11 s (34 atoms, 96 k-points, light settings) to 74 s (68 atoms, 48 k-points, spin-polarised, light settings) on 16 vCPUs (AMD EPYC), summing to 8.3 min.", "r²SCAN relaxation (34 atoms, 96 k-points, 8 steps): 52 s on 16 vCPUs (AMD EPYC).", "r²SCAN single point with band energies (34 atoms, 108 k-points, bands at 78 k-points): 49 s on 16 vCPUs (AMD EPYC).", "Together these used 2.7 vCPU-hours."]}}